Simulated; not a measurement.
{"formula": "Mg4InBi", "space_group": "P4/mmm", "property": "relaxed structure and formation energy", "method": {"name": "r²SCAN", "program": "our DFT code", "known_error": "On alloys and other crystals with few anions or none in our tests, it missed measured formation enthalpies by 0.05 eV per atom and volumes by 1.5% on average. Its competing phases and elements may have used any of our builds. Put on one zero, their energies agreed within 0.13 meV per atom in nine of ten, but about one magnetic run in fifty ended in another state."}, "notes": ["A learned potential took the relaxation's first steps, and DFT finished it. No distortion of lower symmetry was looked for, except any that an order of spins or orbitals brings, so the crystal may be unstable against one.", "The hull is built from a list of measured and predicted phases of these elements, in the same method. Most of those were relaxed by a learned potential and then loosely by DFT, which in a few left the potential's cell as it was.", "Without spin–orbit coupling, which lowers free atoms of Tl, Pb, Bi and Po, the cohesive energy is too high.", "The states at the Fermi level are averaged over about 0.1 eV.", "The formation energy is relative to hcp Mg, tetragonal In and rhombohedral Bi.", "Our list of phases has no other structure of this formula, so none was compared."], "structure": {"cell": {"a": 4.825, "c": 6.908}, "sites": [["Mg", "4i", 0, 0.5, 0.2288], ["In", "1a", 0, 0, 0], ["Bi", "1d", 0.5, 0.5, 0.5]], "relaxed_in": "r²SCAN", "before_relaxation": {"source": "a calculated one from the Alexandria database", "space_group": "P4/mmm", "cell": {"a": 4.875, "c": 6.974}, "sites": [["Mg", "4i", 0, 0.5, 0.229], ["In", "1a", 0, 0, 0], ["Bi", "1d", 0.5, 0.5, 0.5]]}}, "values": {"formation_energy_eV_per_atom": -0.192, "energy_above_hull_meV_per_atom": 13, "cohesive_energy_eV_per_atom": 2.11, "band_gap_eV": 0.0, "states_at_fermi_level_per_eV_per_atom": 0.08, "unenhanced_sommerfeld_coefficient_mJ_per_K2_per_mol_of_atoms": 0.18, "density_g_per_cm3": 4.35, "volume_Å3_per_atom": 26.8, "magnetic_order": "none", "formation_energy_with_spin_orbit_eV_per_atom": -0.18, "band_gap_with_spin_orbit_eV": 0.0, "states_at_fermi_level_with_spin_orbit_per_eV_per_atom": 0.09, "dimensions_of_bonding": 3, "is_polar": false, "nearest_neighbours_Å": {"Mg–In": 2.88, "Mg–Bi": 3.05}, "neighbours": {"Mg": "2 In at 2.88 Å, 2 Bi at 3.05 Å and 5 Mg (1 at 3.16 and 4 at 3.41 Å)", "In": "8 Mg at 2.88 Å [cube]", "Bi": "8 Mg at 3.05 Å [cube]"}, "lowest_mixture_of_other_formulas": [{"formula": "Mg5In2", "space_group": "Ibam", "share_of_atoms": 0.583, "formation_energy_eV_per_atom": -0.119, "structure_is_from": "the Materials Project"}, {"formula": "Mg3Bi2", "space_group": "Ia-3", "share_of_atoms": 0.417, "formation_energy_eV_per_atom": -0.324, "structure_is_from": "the Materials Project"}], "energy_above_that_mixture_meV_per_atom": 13}, "notes_on_the_results": {"notes": ["The values with spin–orbit coupling rest on a further run, with no atom moved. All the others leave it out. In our tests on six compounds, our DFT code and VASP differed by 0.01 eV per atom on average in the coupling's effect on the formation energy. The coupling's change in the states at the Fermi level is only rough, above all near a band's edge, since its tetrahedra aren't corrected for the bands' curvature.", "No moments survive from a start with parallel spins.", "It has no gap, as the valence and conduction bands overlap, by at least 0.34 eV.", "With spin–orbit coupling it has no gap, as the valence and conduction bands overlap by at least 0.49 eV. Without it there is none, as they overlap by at least 0.34 eV. The two overlaps come from different k-points, so a change in them needn't all be the coupling's."]}, "run_times": {"relaxation_and_ground_state": ["The learned potential PET-MAD, first guess at the structure, which DFT may not use (6 atoms): 14 s on 4 vCPUs (AMD EPYC).", "Our DFT code, r²SCAN single point, 4 runs (6 atoms): from 7 s (64 k-points, spin-polarised) to 24 s (192 k-points, spin-polarised, light settings) on 4 vCPUs, summing to 55 s.", "Our DFT code, r²SCAN relaxation (6 atoms, 256 k-points, 4 steps): 11 s on 4 vCPUs (Intel Xeon).", "Our DFT code, r²SCAN single point with band energies, 2 runs (6 atoms, 256 k-points): 9 s (bands at 149 k-points) and 11 s (bands at 12 k-points) on 4 vCPUs.", "Our DFT code, r²SCAN single point with band energies (6 atoms, 256 k-points, bands at 414 k-points): 7 s on 16 vCPUs (AMD EPYC).", "Our DFT code, r²SCAN single point with density of states (6 atoms, 108 k-points, 864-point k-mesh for the density of states): 12 s on 4 vCPUs (AMD EPYC).", "Our DFT code, r²SCAN+SOC single point with density of states (6 atoms, 108 k-points, 864-point k-mesh for the density of states): 8 s on 16 vCPUs (AMD EPYC).", "Our DFT code, r²SCAN+SOC single point with band energies (6 atoms, 108 k-points, bands at 9 k-points): 9 s on 4 vCPUs (AMD EPYC).", "Together these used 12 vCPU-minutes."]}}